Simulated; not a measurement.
{"formula": "CuC4N2H4Cl2", "space_group": "C2/m", "property": "effective masses", "method": {"name": "r²SCAN+rVV10 without spin–orbit coupling or phonons, as the bare bands' conductivity masses, averaged over each edge's carriers at 300 K", "program": "The DFT code and BoltzTraP2 26.3.1", "known_error": "We have no test on magnets or on bands as narrow as its electrons' and holes', whose masses depend strongly on the functional, and whose real carriers often hop as small polarons."}, "notes": ["The layers lie in the bc plane.", "A carrier's mass is the harmonic mean over directions.", "The distance to the next band is the least at one k-point, among the states within 0.1 eV of the edge.", "The masses are averaged over magnetic domains.", "The moments are held in their order, which a real crystal may have lost at 300 K. Another order, even of nearly the same energy, can halve or double a heavy mass.", "The remaining notes are on the crystal's structure and ground state.", "r²SCAN binds monovalent Cu in halides too weakly against divalent Cu and the metal, by 0.3 to 0.5 eV for each Cu atom in our tests against measurement. So it makes the real CuCl, CuBr and CuI unstable, and halides with less Cu too stable.", "Without a U, the gap in r²SCAN+rVV10 of a compound with moments on an open d shell can be several times too narrow.", "r²SCAN+rVV10 can choose the wrong magnetic order, or give one to a crystal that really has none."], "caution": "Some of these results are doubtful; see the notes after them.", "values": {"electron_mass_mₑ": 7.9, "electron_masses_by_direction_mₑ": {"at 18° from the normal to the bc plane": 5.5, "along b": 6.5, "at 18° from c": 23}, "electron_mass_within_layers_mₑ": 9.5, "electron_density_of_states_mass_mₑ": 9.2, "effective_density_of_conduction_states_at_300_K_per_cm3": 7e+20, "distance_to_the_next_conduction_band_of_its_spin_eV": 0.4, "hole_mass_mₑ": 5.7, "hole_masses_by_direction_mₑ": {"at 9° from the normal to the ab plane": 3.8, "at 9° from a": 5.4, "along b": 12}, "hole_mass_within_layers_mₑ": 5.9, "hole_density_of_states_mass_mₑ": 6.8, "effective_density_of_valence_states_at_300_K_per_cm3": 4.5e+20, "distance_to_the_next_valence_band_of_its_spin_eV": 0.02}, "structure": {"cell": {"a": 11.844, "b": 6.785, "c": 3.653, "beta": 96.85}, "sites": [["Cu", "2a", 0, 0, 0], ["C", "8j", 0.0922, 0.3979, 0.9353], ["N", "4g", 0, 0.2964, 0], ["H", "8j", 0.1664, 0.316, 0.8782], ["Cl", "4i", 0.1523, 0, 0.4487]], "relaxed_in": "r²SCAN+rVV10", "starting_structure": "a measured one from the Crystallography Open Database"}, "ground_state": {"method": "r²SCAN+rVV10", "program": "dft", "energy_above_hull_meV_per_atom": 218, "magnetic_order": "antiferromagnetic"}, "notes_on_the_results": {"notes": ["The gap of these bands, 1.40 eV, is well under HSE06's, 3.17, but HSE06 can overstate the gaps of such compounds, so either may be the nearer.", "The magnetic cell is twice as large as the crystal's primitive cell. That folds the bands, so the next band can be the same one, brought from another wavevector."]}, "run_times": {"this_property": ["r²SCAN+rVV10 single point with band energies, 6 runs (26 atoms, 144 k-points, spin-polarised): from 19 s (bands at 2 k-points) to 56 s (bands at 287 k-points) on 16 vCPUs (AMD EPYC), summing to 3.7 min.", "BoltzTraP2, band interpolation and Boltzmann transport (26 atoms, 10 bands, 415 irreducible k-points): 11 s on 4 vCPUs (AMD EPYC).", "Together these used 59 vCPU-minutes."]}}